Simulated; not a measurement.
{"material": "La₀.₅Y₀.₅ScO₃/BaTiO₃ on La₀.₅Y₀.₅ScO₃(001)", "family": "junctions of perovskite oxides", "design": {"substrate": "La0.5Y0.5ScO3", "face": "001", "first": "La0.5Y0.5ScO3", "second": "BaTiO3"}, "junction": "La₀.₅Y₀.₅ScO₃/BaTiO₃ on La₀.₅Y₀.₅ScO₃(001)", "structure": "perovskite", "substrate": "La₀.₅Y₀.₅ScO₃", "face": "(001)", "method": {"program": "dft", "version": "0.2.0 for most permittivities and relaxations of superlattices", "settings": "PAW at 520 eV. Each layer is relaxed in r²SCAN as a strained bulk crystal. Its band edges are those of a dielectric-dependent hybrid, which is PBE0 with its share of exact exchange set once to the inverse of the layer's electronic permittivity in r²SCAN. r²SCAN adds the shifts from a finer k-mesh and from spin–orbit coupling. The potentials at the atoms of an r²SCAN superlattice line up the two layers, whose middles are held while the interfaces relax, and the barriers are the mean of its two interfaces'."}, "check_against_measurements": {"summary": "The barrier for holes was compared with five measured junctions (Schafranek et al., 2011; Treske et al., 2015; Baniecki et al., 2017; Kim et al., 2019; Hoffmann et al., 2026), which are too few for a verdict. Two of the five are photoemission values that their authors think 0.3 and 0.4 eV too small, and two more junctions were left out since laboratories disagree. Its mean error was 0.58 eV in a value, more than the measured values' mean size of 0.34 eV, and 0.43 eV in a change between two junctions, which beats predicting no change (0.73 eV) only through one of the five. Two barriers calculated as 1.1 eV were measured as 0.16 and 0.30 eV, and one calculated as −0.54 eV as 0.15 eV. HSE06, which hadn't been chosen beforehand, did better on the same five, with 0.37 eV in a value and 0.16 eV in a change. The barrier for electrons did worse than predicting no change, with a mean error of 1.2 eV on six junctions, whose values were derived from valence offsets and gaps, or from tunnelling fits that their authors call underestimates (Kim et al., 2017 and 2019; Cho et al., 2021). Alloys and the gaps are unchecked.", "properties": {"barrier for holes": {"bar": "missed, with too few cases, an error in a change of 0.43 eV, against a bar of 0.35 and 0.73 for predicting no change, and an error in a value of 0.58 eV, against a bar of 0.17", "least_change_taken_as_resolved": "0.75 eV"}}, "failed": {"barrier for electrons": "an error in a change of 0.83 eV, against a bar of 0.13 and 0.27 for predicting no change"}}, "warnings": "An alloy is one small ordered cell, the interfaces are undoped, and the atoms don't vibrate. Whether a layer could be grown, or would relax its strain, separate or take another structure, is untested. Each bulk layer keeps a centre of inversion, so a ferroelectric is calculated unpolarised. The superlattice's free planes can polarise. In five junctions with a titanate, barring their moves in the plane changed the r²SCAN line-up by up to 0.05 eV. Relaxed in the DFT code's r²SCAN, eleven alloys' lattice constants lay from 0.1% below to 0.8% above the interpolated ones, so an alloy's strains can be out by that much. Two B cations in equal amounts are in rock-salt order, whose gap may be far from a random alloy's. The layers share an AO plane at one interface and a BO₂ plane at the other, and the barriers are the mean of the two. Those planes leave no charge even where the cations' valences differ, so any electron gas is left out.", "definitions": "The barrier for electrons is the second layer's conduction edge less the first's, and that for holes is the first's valence edge less the second's. Of the four methods, the last is the result, and the only one that the check against measurements speaks of. The substrate only sets the lattice in the plane. Strain is positive under tension, against a lattice that in an alloy is interpolated linearly between calculated ones.", "barriers_from_the_first_layer_into_the_second_eV": {"r²SCAN": {"electrons": -2.38, "holes": -0.014}, "HSE06": {"electrons": -2.634, "holes": -0.01}, "dielectric-dependent hybrid": {"electrons": -2.792, "holes": -0.334}, "that hybrid with spin–orbit coupling": {"electrons": -2.806, "holes": -0.324}}, "calculated_alignment": "straddling (type I)", "layers": [{"material": "La₀.₅Y₀.₅ScO₃", "is_an_ordered_model_of_an_alloy": true, "strains_along_the_cell_vectors_in_the_plane_percent": [0.0, 0.0], "principal_strains_in_the_plane_percent": [0.0, 0.0], "strain_along_the_growth_percent": 0.28, "mean_bonds_A": {"Sc–O": 2.104}, "mean_B_O_B_angles_degrees": {"in the plane": 145.0, "across the plane": 142.2}, "electronic_permittivity_r2scan": 4.5, "share_of_exact_exchange": 0.222, "orbitals_of_the_edges_r2scan": {"valence": {"O 2p": 0.952, "La 5p": 0.012, "La 5d": 0.012, "Y 4d": 0.015}, "conduction": {"O 2p": 0.038, "Sc 3d": 0.688, "La 5d": 0.098, "La 4f": 0.153, "Y 4d": 0.023}}, "gap_eV": {"r²SCAN": 4.562, "HSE06": 5.861, "dielectric-dependent hybrid": 6.325, "that hybrid with spin–orbit coupling": 6.313}, "structure_before_relaxing_A": {"symbols": ["O", "O", "O", "O", "O", "O", "O", "O", "O", "O", "O", "O", "Sc", "Sc", "Sc", "Sc", "La", "Y", "La", "Y"], "cell": [[5.653, 0.0, 0.0], [0.0, 5.653, 0.0], [0.0, 0.0, 7.995]], "positions": [[1.271925, 1.554575, -0.199864], [4.098425, 1.271925, 0.199864], [1.554575, 4.381075, -0.199864], [4.381075, 4.098425, 0.199864], [0.282666, 0.0, 1.99875], [2.543834, 2.8265, 1.99875], [1.271925, 1.554575, 4.197364], [4.098425, 1.271925, 3.797636], [1.554575, 4.381075, 4.197364], [4.381075, 4.098425, 3.797636], [-0.282666, 0.0, 5.99625], [3.109166, 2.8265, 5.99625], [0.0, 0.0, 0.0], [2.8265, 2.8265, 0.0], [0.0, 0.0, 3.9975], [2.8265, 2.8265, 3.9975], [2.8265, 0.0, 1.99875], [0.0, 2.8265, 1.99875], [2.8265, 0.0, 5.99625], [0.0, 2.8265, 5.99625]]}, "structure_after_relaxing_A": {"symbols": ["O", "O", "O", "O", "O", "O", "O", "O", "O", "O", "O", "O", "Sc", "Sc", "Sc", "Sc", "La", "Y", "La", "Y"], "cell": [[5.653, 0.0, 0.0], [0.0, 5.653, 0.0], [0.0, 0.0, 8.017185]], "positions": [[1.106468, 1.728675, 7.497198], [3.967529, 1.140489, 0.43482], [1.685471, 4.512511, 7.582365], [4.546532, 3.924325, 0.519987], [0.558162, 0.320063, 2.004296], [2.11517, 2.987919, 2.004296], [1.106468, 1.728675, 4.52858], [3.967529, 1.140489, 3.573772], [1.685471, 4.512511, 4.443413], [4.546532, 3.924325, 3.488605], [5.094838, -0.320063, 6.012889], [3.53783, 2.665081, 6.012889], [-0.0, -0.0, 0.0], [2.8265, 2.8265, 0.0], [-0.0, -0.0, 4.008592], [2.8265, 2.8265, 4.008592], [2.876827, -0.260937, 2.004296], [-0.089984, 2.540312, 2.004296], [2.776173, 0.260937, 6.012889], [0.089984, 3.112688, 6.012889]]}}, {"material": "BaTiO₃", "is_an_ordered_model_of_an_alloy": false, "strains_along_the_cell_vectors_in_the_plane_percent": [0.07, 0.07], "principal_strains_in_the_plane_percent": [0.07, 0.07], "strain_along_the_growth_percent": -0.06, "mean_bonds_A": {"Ti–O": 1.998}, "mean_B_O_B_angles_degrees": {"in the plane": 180.0, "across the plane": 180.0}, "electronic_permittivity_r2scan": 6.04, "share_of_exact_exchange": 0.165, "orbitals_of_the_edges_r2scan": {"valence": {"O 2p": 1.0}, "conduction": {"Ti 3d": 1.0}}, "gap_eV": {"r²SCAN": 2.168, "HSE06": 3.217, "dielectric-dependent hybrid": 3.199, "that hybrid with spin–orbit coupling": 3.183}, "structure_before_relaxing_A": {"symbols": ["O", "O", "O", "O", "O", "O", "O", "O", "O", "O", "O", "O", "Ti", "Ti", "Ti", "Ti", "Ba", "Ba", "Ba", "Ba"], "cell": [[5.653, 0.0, 0.0], [0.0, 5.653, 0.0], [0.0, 0.0, 7.984608]], "positions": [[1.271925, 1.554575, -0.199638], [4.098425, 1.271925, 0.199638], [1.554575, 4.381075, -0.199638], [4.381075, 4.098425, 0.199638], [0.282618, 0.0, 1.996152], [2.543882, 2.8265, 1.996152], [1.271925, 1.554575, 4.191942], [4.098425, 1.271925, 3.792667], [1.554575, 4.381075, 4.191942], [4.381075, 4.098425, 3.792667], [-0.282618, 0.0, 5.988456], [3.109118, 2.8265, 5.988456], [0.0, 0.0, 0.0], [2.8265, 2.8265, 0.0], [0.0, 0.0, 3.992304], [2.8265, 2.8265, 3.992304], [2.8265, 0.0, 1.996152], [0.0, 2.8265, 1.996152], [2.8265, 0.0, 5.988456], [0.0, 2.8265, 5.988456]]}, "structure_after_relaxing_A": {"symbols": ["O", "O", "O", "O", "O", "O", "O", "O", "O", "O", "O", "O", "Ti", "Ti", "Ti", "Ti", "Ba", "Ba", "Ba", "Ba"], "cell": [[5.653, 0.0, 0.0], [0.0, 5.653, 0.0], [0.0, 0.0, 7.983539]], "positions": [[1.413322, 1.413244, 7.983504], [4.239822, 1.413256, 3.5e-05], [1.413178, 4.239744, 7.983504], [4.239678, 4.239756, 3.5e-05], [6.3e-05, -6e-06, 1.995885], [2.826437, 2.826494, 1.995885], [1.413322, 1.413244, 3.991805], [4.239822, 1.413256, 3.991734], [1.413178, 4.239744, 3.991805], [4.239678, 4.239756, 3.991734], [5.652937, 6e-06, 5.987654], [2.826563, 2.826506, 5.987654], [0.0, 0.0, 0.0], [2.8265, 2.8265, 0.0], [0.0, 0.0, 3.99177], [2.8265, 2.8265, 3.99177], [2.826513, -9e-06, 1.995885], [-1.3e-05, 2.826491, 1.995885], [2.826487, 9e-06, 5.987654], [1.3e-05, 2.826509, 5.987654]]}}], "superlattice": {"thicknesses_A": {"BaTiO₃": 22.0, "La₀.₅Y₀.₅ScO₃": 26.1}, "atoms_held": [1, 3, 6, 8, 11, 14, 17, 20, 23, 26, 29, 31, 34, 36, 39, 42, 45, 48, 51, 53, 56, 59, 63, 66, 70, 73, 76, 79, 82, 85, 89, 92, 95, 98, 102, 105, 108, 111, 115, 118], "structure_before_relaxing_A": {"symbols": ["O", "O", "O", "O", "O", "O", "O", "O", "O", "O", "O", "O", "O", "O", "O", "O", "O", "O", "O", "O", "O", "O", "O", "O", "O", "O", "O", "O", "O", "O", "O", "O", "O", "Ti", "Ti", "Ti", "Ti", "Ti", "Ti", "Ti", "Ti", "Ti", "Ti", "Ti", "Ba", "Ba", "Ba", "Ba", "Ba", "Ba", "Ba", "Ba", "Ba", "Ba", "Ba", "O", "O", "O", "O", "O", "O", "O", "O", "O", "O", "O", "O", "O", "O", "O", "O", "O", "O", "O", "O", "O", "O", "O", "O", "O", "O", "O", "O", "O", "O", "O", "O", "O", "O", "O", "O", "O", "O", "O", "Sc", "Sc", "Sc", "Sc", "Sc", "Sc", "Sc", "Sc", "Sc", "Sc", "Sc", "Sc", "Sc", "La", "La", "La", "Y", "Y", "Y", "La", "La", "La", "La", "Y", "Y", "Y"], "cell": [[5.653, 0.0, 0.0], [0.0, 5.653, 0.0], [0.0, 0.0, 48.010583]], "positions": [[1.413322, 1.413244, 48.010548], [1.413322, 1.413244, 7.983504], [1.413322, 1.413244, 15.967043], [4.239822, 1.413256, 7.983574], [4.239822, 1.413256, 15.967113], [1.413178, 4.239744, 48.010548], [1.413178, 4.239744, 7.983504], [1.413178, 4.239744, 15.967043], [4.239678, 4.239756, 7.983574], [4.239678, 4.239756, 15.967113], [6.3e-05, 5.652994, 1.995885], [6.3e-05, 5.652994, 9.979424], [6.3e-05, 5.652994, 17.962963], [2.826437, 2.826494, 1.995885], [2.826437, 2.826494, 9.979424], [2.826437, 2.826494, 17.962963], [1.413322, 1.413244, 3.991805], [1.413322, 1.413244, 11.975344], [1.413322, 1.413244, 19.958883], [4.239822, 1.413256, 3.991734], [4.239822, 1.413256, 11.975273], [4.239822, 1.413256, 19.958812], [1.413178, 4.239744, 3.991805], [1.413178, 4.239744, 11.975344], [1.413178, 4.239744, 19.958883], [4.239678, 4.239756, 3.991734], [4.239678, 4.239756, 11.975273], [4.239678, 4.239756, 19.958812], [5.652937, 6e-06, 5.987654], [5.652937, 6e-06, 13.971193], [2.826563, 2.826506, 5.987654], [2.826563, 2.826506, 13.971193], [2.826563, 2.826506, 21.954732], [-0.0, -0.0, -0.0], [-0.0, -0.0, 7.983539], [-0.0, -0.0, 15.967078], [2.8265, 2.8265, 7.983539], [2.8265, 2.8265, 15.967078], [-0.0, -0.0, 3.99177], [-0.0, -0.0, 11.975309], [-0.0, -0.0, 19.958848], [2.8265, 2.8265, 3.99177], [2.8265, 2.8265, 11.975309], [2.8265, 2.8265, 19.958848], [2.826513, 5.652991, 1.995885], [2.826513, 5.652991, 9.979424], [2.826513, 5.652991, 17.962963], [5.652987, 2.826491, 1.995885], [5.652987, 2.826491, 9.979424], [5.652987, 2.826491, 17.962963], [2.826487, 9e-06, 5.987654], [2.826487, 9e-06, 13.971193], [1.3e-05, 2.826509, 5.987654], [1.3e-05, 2.826509, 13.971193], [1.3e-05, 2.826509, 21.954732], [1.106468, 1.728675, 23.439042], [1.106468, 1.728675, 31.456227], [1.106468, 1.728675, 39.473412], [3.967529, 1.140489, 24.393849], [3.967529, 1.140489, 32.411034], [3.967529, 1.140489, 40.428219], [3.967529, 1.140489, 0.43482], [1.685471, 4.512511, 23.524209], [1.685471, 4.512511, 31.541394], [1.685471, 4.512511, 39.558579], [4.546532, 3.924325, 24.479016], [4.546532, 3.924325, 32.496201], [4.546532, 3.924325, 40.513386], [4.546532, 3.924325, 0.519987], [0.558162, 0.320063, 25.963325], [0.558162, 0.320063, 33.98051], [0.558162, 0.320063, 41.997695], [2.11517, 2.987919, 25.963325], [2.11517, 2.987919, 33.98051], [2.11517, 2.987919, 41.997695], [1.106468, 1.728675, 28.487609], [1.106468, 1.728675, 36.504794], [1.106468, 1.728675, 44.521979], [3.967529, 1.140489, 27.532801], [3.967529, 1.140489, 35.549986], [3.967529, 1.140489, 43.567171], [1.685471, 4.512511, 28.402442], [1.685471, 4.512511, 36.419627], [1.685471, 4.512511, 44.436812], [4.546532, 3.924325, 27.447634], [4.546532, 3.924325, 35.464819], [4.546532, 3.924325, 43.482004], [5.094838, 5.332937, 21.954733], [5.094838, 5.332937, 29.971918], [5.094838, 5.332937, 37.989103], [5.094838, 5.332937, 46.006288], [3.53783, 2.665081, 29.971918], [3.53783, 2.665081, 37.989103], [3.53783, 2.665081, 46.006288], [-0.0, -0.0, 23.959029], [-0.0, -0.0, 31.976214], [-0.0, -0.0, 39.993399], [2.8265, 2.8265, 23.959029], [2.8265, 2.8265, 31.976214], [2.8265, 2.8265, 39.993399], [2.8265, 2.8265, 0.0], [-0.0, -0.0, 27.967621], [-0.0, -0.0, 35.984806], [-0.0, -0.0, 44.001991], [2.8265, 2.8265, 27.967621], [2.8265, 2.8265, 35.984806], [2.8265, 2.8265, 44.001991], [2.876827, 5.392063, 25.963325], [2.876827, 5.392063, 33.98051], [2.876827, 5.392063, 41.997695], [5.563016, 2.540312, 25.963325], [5.563016, 2.540312, 33.98051], [5.563016, 2.540312, 41.997695], [2.776173, 0.260937, 21.954733], [2.776173, 0.260937, 29.971918], [2.776173, 0.260937, 37.989103], [2.776173, 0.260937, 46.006288], [0.089984, 3.112688, 29.971918], [0.089984, 3.112688, 37.989103], [0.089984, 3.112688, 46.006288]]}, "structure_after_relaxing_A": {"symbols": ["O", "O", "O", "O", "O", "O", "O", "O", "O", "O", "O", "O", "O", "O", "O", "O", "O", "O", "O", "O", "O", "O", "O", "O", "O", "O", "O", "O", "O", "O", "O", "O", "O", "Ti", "Ti", "Ti", "Ti", "Ti", "Ti", "Ti", "Ti", "Ti", "Ti", "Ti", "Ba", "Ba", "Ba", "Ba", "Ba", "Ba", "Ba", "Ba", "Ba", "Ba", "Ba", "O", "O", "O", "O", "O", "O", "O", "O", "O", "O", "O", "O", "O", "O", "O", "O", "O", "O", "O", "O", "O", "O", "O", "O", "O", "O", "O", "O", "O", "O", "O", "O", "O", "O", "O", "O", "O", "O", "O", "Sc", "Sc", "Sc", "Sc", "Sc", "Sc", "Sc", "Sc", "Sc", "Sc", "Sc", "Sc", "Sc", "La", "La", "La", "Y", "Y", "Y", "La", "La", "La", "La", "Y", "Y", "Y"], "cell": [[5.653, 0.0, 0.0], [0.0, 5.653, 0.0], [0.0, 0.0, 48.010583]], "positions": [[1.173399, 1.562334, 47.566087], [1.413322, 1.413244, 7.983504], [1.349516, 1.394704, 15.962269], [4.239822, 1.413256, 7.983574], [4.183128, 1.438069, 15.98435], [1.499331, 4.413866, 47.595962], [1.413178, 4.239744, 7.983504], [1.356033, 4.259369, 15.95592], [4.239678, 4.239756, 7.983574], [4.178872, 4.220054, 15.982795], [0.123009, 5.651543, 1.937987], [6.3e-05, 5.652994, 9.979424], [0.014023, 5.633127, 17.961488], [2.7466, 2.791903, 2.05737], [2.826437, 2.826494, 9.979424], [2.757013, 2.821948, 17.959585], [1.407878, 1.336616, 4.026091], [1.413322, 1.413244, 11.975344], [1.405446, 1.326498, 20.077159], [4.281157, 1.345482, 3.96134], [4.239822, 1.413256, 11.975273], [4.241433, 1.376074, 19.874347], [1.419272, 4.176194, 4.020681], [1.413178, 4.239744, 11.975344], [1.460315, 4.239679, 20.089487], [4.22151, 4.186584, 3.960534], [4.239678, 4.239756, 11.975273], [4.196231, 4.228348, 19.905019], [5.645306, -0.019459, 5.985362], [5.652937, 6e-06, 13.971193], [2.839445, 2.805493, 6.009684], [2.826563, 2.826506, 13.971193], [3.001051, 2.684656, 21.855619], [-0.087621, 0.035208, -0.055967], [0.0, 0.0, 7.983539], [0.100605, 0.006054, 15.969795], [2.8265, 2.8265, 7.983539], [2.920506, 2.836207, 15.972521], [0.022518, 0.084234, 4.00227], [0.0, 0.0, 11.975309], [-0.043318, 0.105403, 19.9751], [2.818405, 2.9147, 3.972333], [2.8265, 2.8265, 11.975309], [2.851326, 2.956429, 19.975149], [2.83505, 5.644967, 2.021681], [2.826513, 5.652991, 9.979424], [2.827622, 5.682233, 17.947583], [5.654389, 2.823796, 2.005875], [5.652987, 2.826491, 9.979424], [5.670225, 2.850429, 17.959501], [2.834745, 0.008465, 6.002787], [2.826487, 9e-06, 13.971193], [-0.001938, 2.835811, 6.00069], [1.3e-05, 2.826509, 13.971193], [0.022497, 2.885284, 21.974269], [1.258752, 1.582887, 23.748748], [1.106468, 1.728675, 31.456227], [1.109494, 1.730412, 39.46193], [4.055869, 1.136319, 24.269155], [3.967529, 1.140489, 32.411034], [3.97151, 1.160097, 40.433449], [4.109269, 1.181168, 0.052756], [1.84696, 4.571908, 23.613096], [1.685471, 4.512511, 31.541394], [1.677474, 4.517555, 39.55669], [4.593347, 3.895033, 24.480105], [4.546532, 3.924325, 32.496201], [4.533083, 3.944119, 40.52251], [4.468034, 4.105566, 0.068086], [0.554506, 0.257115, 26.014442], [0.558162, 0.320063, 33.98051], [0.556809, 0.348134, 41.990486], [2.152278, 3.010515, 26.000545], [2.11517, 2.987919, 33.98051], [2.096045, 2.996297, 41.983553], [1.120081, 1.72414, 28.479288], [1.106468, 1.728675, 36.504794], [1.071258, 1.772282, 44.544328], [3.988601, 1.147849, 27.5094], [3.967529, 1.140489, 35.549986], [3.948621, 1.150556, 43.572378], [1.684335, 4.494243, 28.445785], [1.685471, 4.512511, 36.419627], [1.711603, 4.569565, 44.382425], [4.566222, 3.915663, 27.459464], [4.546532, 3.924325, 35.464819], [4.546072, 3.941166, 43.50566], [5.337459, 5.62103, 21.882414], [5.088456, 5.331175, 29.984282], [5.094838, 5.332937, 37.989103], [5.189633, 5.416997, 45.991515], [3.552557, 2.65791, 29.980094], [3.53783, 2.665081, 37.989103], [3.449844, 2.717406, 45.947508], [0.08786, -0.060764, 24.018576], [0.0, 0.0, 31.976214], [-0.002591, 0.01354, 39.988507], [2.815393, 2.796032, 24.033424], [2.8265, 2.8265, 31.976214], [2.819132, 2.833509, 39.987173], [2.855208, 2.877374, -0.074587], [0.007604, -0.016809, 27.989356], [0.0, 0.0, 35.984806], [0.008589, 0.027674, 43.978154], [2.856737, 2.83805, 27.986187], [2.8265, 2.8265, 35.984806], [2.782524, 2.832703, 43.978865], [2.909824, 5.418598, 25.921524], [2.876827, 5.392063, 33.98051], [2.874292, 5.400322, 41.996262], [5.616116, 2.505573, 25.991983], [5.563016, 2.540312, 33.98051], [5.540893, 2.560991, 42.001276], [2.825339, 0.180845, 21.929332], [2.777866, 0.262598, 29.978533], [2.776173, 0.260937, 37.989103], [2.775028, 0.228112, 46.009073], [0.107083, 3.11353, 29.968141], [0.089984, 3.112688, 37.989103], [0.012907, 3.127117, 46.048323]]}}, "run_times": ["r²SCAN relaxation of a strained layer in the DFT code, 4 runs (20 atoms): 39 to 99 s each on 16 vCPUs (AMD EPYC, Intel Xeon).", "r²SCAN bands and permittivity of a strained layer in the DFT code (20 atoms): 88 s on 16 vCPUs (AMD EPYC).", "r²SCAN, HSE06, dielectric-dependent hybrid and spin–orbit levels of a strained layer in the DFT code, 2 runs (20 atoms): 155 to 228 s each on 16 vCPUs (AMD EPYC, Intel Xeon).", "r²SCAN bands and permittivity of a strained layer in the DFT code (20 atoms): 470 s on 16 vCPUs (Intel Xeon).", "r²SCAN relaxation of the superlattice (120 atoms): 537 s on 16 vCPUs (Intel Xeon)."]}